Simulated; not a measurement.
{"formula": "Rb2NaZrCl6", "space_group": "Fm-3m", "property": "refractive index and optical absorption", "method": {"name": "r²SCAN+rVV10 by independent particles, moved to HSE06's gap, without excitons, local fields, phonons or spin–orbit coupling", "program": "dft", "known_error": "We have no test on magnets, and in our tests on 54 other crystals with direct gaps over 1.2 eV, it missed the refractive index measured below the gap by 3% on average."}, "notes": ["The onsets share the error of HSE06's gap. We have no test on such magnets, and in our tests on 44 magnetic insulators of 3d metals HSE06 missed the measured gap by 0.7 eV on average.", "Coordinates of k are in the reciprocal axes of the conventional cell.", "The remaining notes are on the crystal's structure and ground state.", "Without a U, the gap in r²SCAN+rVV10 of a compound with moments on an open d shell can be several times too narrow.", "r²SCAN+rVV10 can choose the wrong magnetic order, or give one to a crystal that really has none."], "caution": "Some of these results are doubtful; see the notes after them.", "structure": {"cell": {"a": 10.385}, "sites": [["Rb", "8c", 0.25, 0.25, 0.25], ["Na", "4a", 0, 0, 0], ["Zr", "4b", 0.5, 0.5, 0.5], ["Cl", "24e", 0.2562, 0, 0]], "relaxed_in": "r²SCAN+rVV10", "starting_structure": "a calculated one from the Alexandria database"}, "values": {"refractive_index_at_long_wavelengths": 1.76, "electronic_permittivity": 3.11, "refractive_index_at_589_nm": 1.56, "abbe_number": null, "onset_of_direct_absorption_at_1_per_μm_eV": 1.65, "onset_above_band_gap_eV": 0.21, "onset_of_direct_absorption_at_10_per_μm_eV": 1.65, "direct_absorption_at_589_nm_per_μm": 0, "efficiency_of_an_ideal_solar_cell_0.5_μm_thick_by_direct_absorption_percent": 7.8}, "ground_state": {"method": "r²SCAN+rVV10", "program": "dft", "energy_above_hull_meV_per_atom": 37, "magnetic_order": "ferromagnetic", "kind_of_order_is_decided_in_this_method": false}, "notes_on_the_results": {"notes": ["Every transition is moved up by 1.05 eV, which makes the least direct gap 1.65 eV, as in HSE06. The band gap in HSE06 is 1.43 eV, and without phonons nothing is absorbed between the two.", "The transition across r²SCAN+rVV10's least direct gap, at a point near k = (0.61, 0.27, 0.27), is weak: its Kane energy 2|p|²/m is 0.04 eV, as a mean over polarisations. No transition at that point up to 3.0 eV higher has a mean Kane energy of 1 eV. But absorption is strong just above that gap, so the transition across the least direct gap doesn't describe the edge.", "Up to 9 eV, the mean ε₂, smoothed by 0.1 eV, has a peak of 2.8 at 6.6 eV.", "The mean index rises by 0.4344 from 656 to 486 nm, for an Abbe number of 1.3, which doesn't count, since the crystal absorbs at or near those wavelengths.", "Sunlight (AM1.5G) offers 31.6 mA/cm² above the band gap of 1.43 eV, of which a film 500 nm thick on a mirror, with no reflection at its front, absorbs 7.7 by direct transitions. With only the radiative loss of a perfect absorber with that gap, a film's efficiency would be 7.8%. That is as uncertain as the absorption near the edge.", "The shift exceeds the gap that it corrects, so the strength of the absorption near the edge is uncertain. Where that absorption is strong, the index is uncertain too, even at long wavelengths. In a magnet one shift for all transitions is crude, and those within an ion's own shell, which colour many such crystals, are missing. Its magnetic order, with its orbitals, has less symmetry than the given structure, and so adds to any difference between polarisations. Domains, or warmth, would average that part out.", "The order of its spins splits polarisations that the given structure makes alike, so the spread of the onsets is unsure, and the birefringence may owe something to that order.", "The remaining notes are on the crystal's structure and ground state.", "The magnetic order is undecided, since the lowest states are too close to rank with confidence.", "A distortion to a lower symmetry strains the crystal by up to 2.1% and shifts atoms by up to 0.04 Å, which is averaged out in the structure that is given."]}, "run_times": {"this_property": ["HSE06 single point with band energies (10 atoms, 3×3×3 k-mesh, bands at 5 k-points, spin-polarised): 51 s on 16 vCPUs (Intel Xeon).", "r²SCAN+rVV10 single point with independent-particle optics (10 atoms, 5×5×5 k-mesh, 97 bands, k·p interpolation between the k-points, spin-polarised): 97 s on 4 vCPUs (Intel Xeon).", "r²SCAN+rVV10 single point with independent-particle optics (10 atoms, 5×5×5 k-mesh, 1 k-point for the optics, 21 empty bands, spin-polarised): 94 s on 4 vCPUs (Intel Xeon).", "Together these used 26 vCPU-minutes."]}}